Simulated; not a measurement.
{"formula": "FeNbTe3", "space_group": "P2_1/m", "property": "lattice thermal conductivity", "of": {"temperature_K": 300}, "method": {"name": "the phonons' Boltzmann equation with three-phonon, four-phonon and isotope scattering but none by electrons or spins, and wave-like tunnelling between branches, on forces from r²SCAN+rVV10", "program": "The DFT code, phono3py 4.13 and FourPhonon 1.3, with our own scripts for the force constants", "known_error": "In our test of r²SCAN+rVV10 near 300 K on 14 crystals of layers or chains, and none of molecules, it was typically a factor of 1.4 from the measured value, and mostly too high. None of those was a metal or a magnet, or held hydrogen."}, "notes": ["The crystal is taken as perfectly ordered, and any mixing of its elements on one kind of site, as in a solid solution, would usually lower the conductivity, and greatly if their masses differ widely.", "The conductivity is a mean over directions, for the perfect lattice as it is at 0 K, whether or not that survives to this temperature.", "The force constants were fitted to the forces in 142 randomly displaced supercells, without the long-range forces of Born charges, for which the crystal's gap in r²SCAN+rVV10 is too narrow.", "Across weak bonds the value is the least sure: in three layered crystals, other random supercells moved it by 11 to 24%, and the ratio of the best direction to the worst by up to 37%.", "The forces are those of the antiferromagnetic state that was calculated, at 0 K. Heat that the spins carry is left out, and so is their scattering of phonons. That scattering would lower the lattice's part, above all where the spins are disordered. In our test at 300 K, MnF₂, MnO and MnTe, and NiO and Fe₂O₃ with a U, came out at 0.7 to 1.4 times their measured conductivities, but Cr₂O₃ at 3.4 times.", "The strongest bonds set the cubic forces' share, which says little of a loosely held atom.", "The carriers' medians are weighted by the heat that each mode carries, and that of the free path needn't be the product of the other two. These medians follow whichever modes still carry the heat, so more scattering can raise them.", "The carriers' speed along a direction is only its part that way, and the figures that name no direction are of the mean.", "Branches are counted from the lowest at each wavevector.", "The phonons' mesh has 1,071 wavevectors, and a listed mode's share of the heat is that of all its equivalent wavevectors together. The modes nearest Γ also stand for the longer waves that the mesh misses, so their shares, and those of the lowest frequencies, depend on the mesh.", "Tunnelling between branches is in the conductivity, and is left out of the shares of the heat and of the medians.", "The grains' walls are taken to scatter every phonon. The values by axis within one grain include tunnelling.", "As calculated, the crystal has no gap, or one of under 0.1 eV. Heat that electrons carry, which is most of a good metal's, is left out, and so is their scattering of phonons.", "An element's sites are numbered in the order in which the structure lists them.", "The heat capacity and the diffusivity too are the vibrations' alone.", "Wavevectors q are in the reciprocal axes of the conventional cell.", "The values leave out spin–orbit coupling.", "The remaining notes are on the crystal's structure and ground state.", "r²SCAN's large moments can open a gap in a chalcogenide or pnictide of Fe, Co or Ni that is really a metal, as FeSe is, though a real gap may also be over twice as wide.", "r²SCAN+rVV10 can choose the wrong magnetic order, or give one to a crystal that really has none."], "values": {"conductivity_W_per_m_K": 4.3, "conductivity_by_axis_W_per_m_K": {"a": 1.6, "b": 7.5, "c": 4.5}, "principal_conductivities_W_per_m_K": [1.0, 4.5, 7.5], "isotopically_pure_conductivity_W_per_m_K": 4.4, "conductivity_in_100_nm_grains_W_per_m_K": 2.8, "conductivity_by_axis_within_one_100_nm_grain_W_per_m_K": {"a": 0.88, "b": 5.3, "c": 2.7}, "frequency_below_which_heat_is_carried_in_100_nm_grains_cm-1": {"50%": 48, "90%": 88}, "percent_of_heat_by_the_lowest_three_branches_in_100_nm_grains": 60, "lattice_thermal_diffusivity_mm2_per_s": 2.9, "isochoric_heat_capacity_MJ_per_m3_K": 1.48, "heat_carriers": {"median_free_path_nm": 38, "median_speed_km_per_s": 1.6, "median_lifetime_ps": 21, "percent_of_heat_capacity_that_carries_half_the_heat": 2.4}, "heat_carriers_along_the_best_direction": {"median_speed_km_per_s": 1.4, "median_lifetime_ps": 16, "percent_of_heat_capacity_that_carries_half_the_heat": 2.8}, "heat_carriers_along_the_worst_direction": {"median_speed_km_per_s": 0.96, "median_lifetime_ps": 63, "percent_of_heat_capacity_that_carries_half_the_heat": 0.19}, "frequency_below_which_heat_is_carried_cm-1": {"50%": 38, "90%": 78}, "percent_of_heat_by_frequency_cm-1": {"0 to 20": 20, "20 to 40": 32, "40 to 60": 25, "60 to 80": 14, "80 to 100": 4, "100 to 120": 2, "over 120": 3}, "percent_of_heat_by_branch": {"1": 25, "2": 21, "3": 25, "4": 8, "5": 8, "6": 3, "7 to 30": 10}, "modes_that_carry_the_most_heat": [{"branch": 3, "at": "q = (0, 0, 1/7)", "equivalent_wavevectors": 2, "frequency_cm-1": 18, "speed_km_per_s": 3.6, "lifetime_ps": 100, "percent_of_heat": 1.6}, {"branch": 3, "at": "q = (0, 1/17, 0)", "equivalent_wavevectors": 2, "frequency_cm-1": 17, "speed_km_per_s": 3.2, "lifetime_ps": 110, "percent_of_heat": 1.5}, {"branch": 3, "at": "q = (1/9, 1/17, −1/9)", "equivalent_wavevectors": 4, "frequency_cm-1": 22, "speed_km_per_s": 3.1, "lifetime_ps": 62, "percent_of_heat": 1.4}, {"branch": 3, "at": "q = (0, 1/17, 1/7)", "equivalent_wavevectors": 4, "frequency_cm-1": 24, "speed_km_per_s": 3.4, "lifetime_ps": 53, "percent_of_heat": 1.4}, {"branch": 3, "at": "q = (1/9, 0, −1/9)", "equivalent_wavevectors": 2, "frequency_cm-1": 14, "speed_km_per_s": 3.2, "lifetime_ps": 97, "percent_of_heat": 1.2}, {"branch": 3, "at": "q = (1/9, 1/17, 2/63)", "equivalent_wavevectors": 4, "frequency_cm-1": 21, "speed_km_per_s": 2.8, "lifetime_ps": 59, "percent_of_heat": 1.0}, {"branch": 2, "at": "q = (1/9, 0, 2/63)", "equivalent_wavevectors": 2, "frequency_cm-1": 9, "speed_km_per_s": 2.0, "lifetime_ps": 170, "percent_of_heat": 0.9}, {"branch": 2, "at": "q = (0, 0, 1/7)", "equivalent_wavevectors": 2, "frequency_cm-1": 10, "speed_km_per_s": 2.0, "lifetime_ps": 180, "percent_of_heat": 0.9}], "heat_capacity_weighted_anharmonic_linewidth_percent_of_frequency": 1.2, "cubic_forces_at_classical_thermal_displacements_percent_of_harmonic": 19, "four_phonon_percent_of_heat_carrying_phonons_scattering": 4, "tunnelling_percent_of_conductivity": 2}, "structure": {"cell": {"a": 7.615, "b": 3.689, "c": 10.475, "beta": 114.43}, "sites": [["Fe", "2e", 0.0354, 0.25, 0.4036], ["Nb", "2e", 0.9625, 0.25, 0.8028], ["Te", "2e", 0.2291, 0.25, 0.6777], ["Te", "2e", 0.3239, 0.25, 0.3401], ["Te", "2e", 0.7813, 0.25, 0.9977]], "relaxed_in": "r²SCAN+rVV10", "starting_structure": "a calculated one, made by putting other elements into a structure from the Materials Project or the Crystallography Open Database and relaxing it with the learned potential PET-OMat"}, "ground_state": {"method": "r²SCAN+rVV10", "program": "dft", "energy_above_hull_meV_per_atom": 6, "magnetic_order": "antiferromagnetic"}, "notes_on_the_results": {"notes": ["The direction of the lowest principal value lies along the normal to b and c.", "The conductivity would be 4% higher without four-phonon scattering, and 5% lower in the relaxation-time approximation.", "Our own correction for the longest sound waves, which phono3py's mesh samples poorly, gives 8% of the conductivity.", "By the fitted force constants, the lowest optical mode at Γ is 53 cm⁻¹, moving the atoms mostly along a, with 70% of its kinetic energy on Te (35% on Te2 and 24% on Te1), 18% on Nb and 12% on Fe; and the lowest mode of the waves that double the cell, at q = (1/2, 0, 0), is 22 cm⁻¹, moving the atoms mostly along c, with 70% of its kinetic energy on Te (29% on Te1 and 26% on Te3), 18% on Nb and 12% on Fe. Under 40 cm⁻¹ the fit can be off by tens of cm⁻¹, and can hide a weak instability. A mode can be low because its atoms are heavy, so these shares needn't show which atom is held most loosely.", "A separate calculation of its harmonic spectrum, by frozen waves, found no imaginary mode at its own wavevectors."]}, "run_times": {"this_property": ["Drawing of randomly displaced supercells: 2 s on 4 vCPUs (AMD EPYC).", "r²SCAN+rVV10 single point, 67 runs (spin-polarised): from 31 s (30 atoms, 3×3×3 k-mesh) to 4.9 min (50 atoms, 18 k-points) on 16 vCPUs, summing to 95 min.", "r²SCAN+rVV10 single point, 46 runs (spin-polarised): from 99 s (30 atoms, 3×3×3 k-mesh) to 15 min (40 atoms, 18 k-points) on 4 vCPUs, summing to 2.6 h.", "r²SCAN+rVV10 single point, 33 runs (spin-polarised): from 4 s (30 atoms, 3×3×3 k-mesh) to 8 s (50 atoms, 40 k-points) on one H100 GPU, summing to 3.1 min.", "phono3py and FourPhonon, phonon Boltzmann transport with three-phonon scattering and randomly sampled four-phonon processes, after a fit of force constants to given forces (10 atoms, 1,071 three-phonon q-points): 7.4 min on 16 vCPUs (AMD EPYC).", "Together these used 38 vCPU-hours and 3.1 min of an H100."]}}